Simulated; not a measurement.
{"material": "amorphous Al₀.₅Ti₀.₅O₁.₅N₀.₁₇ on monolayer WSe₂", "family": "amorphous insulators on monolayer channels", "design": {"channel": "WSe2", "host": "Al", "guest": "Ti", "share": 0.5, "nitrogen": 0.1}, "what": "one periodic stack of amorphous Al₀.₅Ti₀.₅O₁.₅N₀.₁₇ and monolayer WSe₂, with two interfaces", "formula": "Al25Ti25W12H8N9O78Se24", "method": "A stack is periodic, with one perfect trigonal prismatic sheet of 12 formula units between the two faces of a film of the insulator. The film was melted and quenched alone by the learned potential PET-MAD, with every mass set to 25 u, and four hydrogens on each face, which extra anions balance (two H₂O in an oxide). Restraints kept it within 21 Å, the anions apart, and each hydrogen on an anion near its face. That potential, with D3's dispersion, laid the sheet on the film and set the stack's height. Then r²SCAN+rVV10 relaxed its atoms for up to about eight steps at Γ, and r²SCAN at one other k-point lined up the sheet and the film's middle by the potentials at their atoms. The insulator's edges are medians over 6 cells of the glass alone, which PET-MAD quenched and r²SCAN relaxed. They are from PBE0 with 1/ε∞ of exact exchange, in one snapshot of PET-MAD's zero-point and 300 K vibrations. The sheet is cut from the 2H crystal, as r²SCAN+rVV10 relaxes that. Its edges are the free sheet's in HSE06, each moved as spin–orbit coupling moves r²SCAN's. The code is our DFT code, but for the crystal, the spin–orbit shifts and the glass's ε∞, which are VASP's.", "check_against_measurements": {"summary": "This method failed its check, against 20 barriers for holes by photoemission on MoS₂ and WS₂ of one or more layers. A change of insulator was 1.31 eV off (root mean square), where 0.5 was allowed and predicting no change gives 1.28. The values were 1.0 eV off, and the worst, one each of TiO₂ and ZnO, 2.5 eV. Three changes of channel on silica were 0.95 eV off, against 0.57. Six conduction edges by internal photoemission were from 0.4 eV too low to 1.4 eV too high. These figures are from before hydrogen was tethered to the anions in the melt. The channel's gap, which the barrier for electrons subtracts, is unchecked, as are the density, the permittivity and the bonds.", "properties": {}}, "caveats": ["The barriers rest on the dipoles of the film's faces, which the potential and the assumed amount of hydrogen set, and the standard errors leave that out. The potential feels no long-range field, and nothing keeps a film unpolarised. So a stack's barriers are for the film's middle, between faces whose own can differ by 2 eV. An insulator that is grown on a sheet may meet it quite differently, and its screening of the sheet's gap isn't included.", "A stack has a gap if r²SCAN gives it over 0.3 eV at its one k-point. The others are averaged in, and the mean is unsound if they are the majority.", "By our own rule, a cell is partly crystallised if its cations' strongest Bragg peak is over half a perfect crystal's. Glassy ones have 0.15 to 0.4 of it, and some lie between.", "The hybrid's gaps of these glasses can miss those of real films by about 2 eV either way. Silica's is 9.9 eV against a measured 8.9 (Afanas'ev and Stesmans, 2000).", "The quick quench leaves defects in some films, such as molecules of water, or silicon with under four anions."], "this_stack": {"electron_barrier_ev": 0.289, "hole_barrier_ev": 2.819, "r2scan_gap_at_one_k_point_ev": 1.398}, "mean_of_all_stacks": {"electron_barrier_ev": 0.276, "hole_barrier_ev": 2.832, "percent_with_a_gap": 100.0}, "partly_crystallised": false, "strongest_bragg_peak_of_the_cations": 0.189, "closest_pair_across_without_hydrogen": {"atoms": "Se–O", "angstrom": 3.01}, "hydrogens_on_no_anion": 0, "oxygens_with_two_or_more_hydrogens": 0, "quench_ps": 14.4, "structure_from_learned_potential": {"lattice_angstrom": [[11.424, 0.0, 0.0], [-5.712, 9.894, 0.0], [0.0, 0.0, 25.908]], "sites_fractional": [["W", 0.1953, 0.6872, 0.0703], ["Se", 0.8619, 0.3525, 0.0063], ["Se", 0.8638, 0.3555, 0.1347], ["W", 0.3622, 0.0208, 0.0714], ["Se", 0.0296, 0.6886, 0.0061], ["Se", 0.0288, 0.687, 0.1345], ["W", 0.1946, 0.1872, 0.0712], ["Se", 0.8629, 0.8547, 0.0063], ["Se", 0.8613, 0.8534, 0.1349], ["W", 0.3612, 0.5208, 0.0704], ["Se", 0.0293, 0.187, 0.0063], ["Se", 0.0285, 0.1876, 0.1354], ["W", 0.5287, 0.855, 0.0703], ["Se", 0.1953, 0.5203, 0.0061], ["Se", 0.1953, 0.5208, 0.1347], ["W", 0.53, 0.3547, 0.0713], ["Se", 0.1963, 0.0215, 0.0071], ["Se", 0.195, 0.0207, 0.1354], ["W", 0.696, 0.6876, 0.0703], ["Se", 0.3625, 0.3531, 0.007], ["Se", 0.3624, 0.3554, 0.135], ["W", 0.8626, 0.0212, 0.0708], ["Se", 0.5287, 0.6874, 0.0062], ["Se", 0.5278, 0.6882, 0.1335], ["W", 0.6969, 0.1874, 0.0717], ["Se", 0.3621, 0.8554, 0.0064], ["Se", 0.3615, 0.853, 0.1349], ["W", 0.8633, 0.5208, 0.0699], ["Se", 0.5308, 0.1882, 0.0085], ["Se", 0.5292, 0.1877, 0.1357], ["W", 0.0289, 0.8545, 0.0708], ["Se", 0.6951, 0.52, 0.0063], ["Se", 0.6982, 0.5217, 0.134], ["W", 0.0292, 0.3537, 0.0706], ["Se", 0.6963, 0.0217, 0.0067], ["Se", 0.6953, 0.0197, 0.1354], ["O", 0.9483, 0.3742, 0.6559], ["O", 0.957, 0.0981, 0.4971], ["N", 0.1423, 0.5213, 0.3525], ["O", 0.1081, 0.9499, 0.6607], ["O", 0.1456, 0.3818, 0.5189], ["O", 0.8178, 0.4882, 0.6673], ["N", 0.6711, 0.8517, 0.7594], ["Ti", 0.6791, 0.004, 0.5915], ["O", 0.0547, 0.2694, 0.2795], ["Al", 0.4734, 0.5106, 0.27], ["O", 0.3581, 0.3884, 0.5865], ["O", 0.5124, 0.8404, 0.5936], ["O", 0.1152, 0.224, 0.6507], ["O", 0.094, 0.6044, 0.555], ["Al", 0.2733, 0.8745, 0.4743], ["O", 0.441, 0.3018, 0.4014], ["O", 0.145, 0.4238, 0.7509], ["Ti", 0.7031, 0.988, 0.3628], ["N", 0.1342, 0.6751, 0.8215], ["Ti", 0.2133, 0.1357, 0.6732], ["O", 0.2951, 0.3766, 0.3526], ["Ti", 0.2162, 0.9328, 0.599], ["Al", 0.4009, 0.9834, 0.3847], ["O", 0.9941, 0.7848, 0.5675], ["Al", 0.7706, 0.9361, 0.4966], ["O", 0.4007, 0.6352, 0.3957], ["Al", 0.975, 0.251, 0.5214], ["Al", 0.4644, 0.7629, 0.5318], ["O", 0.9072, 0.2013, 0.5834], ["O", 0.0881, 0.7849, 0.4718], ["O", 0.6128, 0.4923, 0.7185], ["Al", 0.535, 0.3241, 0.6898], ["O", 0.3921, 0.0794, 0.9144], ["Ti", 0.46, 0.2393, 0.4628], ["Ti", 0.9479, 0.2042, 0.6494], ["O", 0.6395, 0.2523, 0.7035], ["O", 0.1741, 0.1275, 0.7429], ["O", 0.7884, 0.996, 0.4259], ["O", 0.1295, 0.8387, 0.7599], ["Ti", 0.4319, 0.4971, 0.393], ["O", 0.6662, 0.4074, 0.3456], ["O", 0.2789, 0.82, 0.4041], ["O", 0.6692, 0.5907, 0.533], ["Al", 0.0284, 0.7852, 0.8213], ["O", 0.3228, 0.5105, 0.2617], ["Ti", 0.0295, 0.4203, 0.4045], ["Ti", 0.4785, 0.2554, 0.33], ["N", 0.0454, 0.9827, 0.4098], ["O", 0.574, 0.3096, 0.5325], ["Ti", 0.8298, 0.8514, 0.7618], ["O", 0.446, 0.3155, 0.7858], ["Al", 0.6776, 0.4828, 0.5827], ["O", 0.5644, 0.9786, 0.7101], ["Ti", 0.4786, 0.7487, 0.7674], ["O", 0.4204, 0.8115, 0.8163], ["Al", 0.0618, 0.0778, 0.7985], ["Ti", 0.3355, 0.1423, 0.7725], ["O", 0.7178, 0.8462, 0.3384], ["N", 0.2121, 0.5586, 0.6487], ["O", 0.3371, 0.9061, 0.6405], ["O", 0.5492, 0.3587, 0.6229], ["O", 0.2116, 0.1102, 0.8344], ["Ti", 0.1393, 0.5567, 0.7175], ["Ti", 0.964, 0.8161, 0.4332], ["O", 0.2715, 0.939, 0.5376], ["Ti", 0.9777, 0.532, 0.6197], ["O", 0.7916, 0.0339, 0.6561], ["O", 0.947, 0.4724, 0.748], ["O", 0.4363, 0.3325, 0.2694], ["O", 0.8439, 0.2059, 0.7314], ["O", 0.7915, 0.8988, 0.5695], ["Al", 0.7426, 0.0171, 0.7234], ["O", 0.4285, 0.4895, 0.47], ["Al", 0.3153, 0.4115, 0.5224], ["O", 0.8752, 0.7492, 0.7138], ["O", 0.8842, 0.3182, 0.4892], ["O", 0.8788, 0.632, 0.8188], ["Al", 0.4611, 0.4573, 0.753], ["O", 0.8661, 0.3922, 0.2645], ["Al", 0.2606, 0.6579, 0.3981], ["Al", 0.8188, 0.3515, 0.7045], ["Ti", 0.8203, 0.7625, 0.5632], ["O", 0.1237, 0.8687, 0.8821], ["O", 0.5416, 0.9676, 0.3726], ["Ti", 0.9812, 0.094, 0.4268], ["O", 0.6021, 0.5891, 0.2258], ["Al", 0.4201, 0.27, 0.5723], ["O", 0.4497, 0.5829, 0.783], ["O", 0.7383, 0.6416, 0.6211], ["N", 0.9241, 0.375, 0.84], ["O", 0.9598, 0.9005, 0.8154], ["Al", 0.9893, 0.6564, 0.5215], ["Ti", 0.9809, 0.3044, 0.7871], ["O", 0.3969, 0.0524, 0.4484], ["Ti", 0.7711, 0.4955, 0.4012], ["O", 0.5502, 0.5658, 0.3306], ["Al", 0.2791, 0.8181, 0.7864], ["O", 0.92, 0.0214, 0.7399], ["O", 0.7918, 0.1562, 0.3314], ["N", 0.3844, 0.1476, 0.6994], ["O", 0.3683, 0.0826, 0.3428], ["O", 0.1471, 0.5579, 0.4507], ["O", 0.6068, 0.1076, 0.6149], ["Al", 0.2764, 0.021, 0.8659], ["Al", 0.0497, 0.8054, 0.7004], ["O", 0.2924, 0.1216, 0.604], ["O", 0.6919, 0.0274, 0.5239], ["O", 0.8711, 0.4157, 0.3793], ["N", 0.3101, 0.7292, 0.7255], ["Ti", 0.7713, 0.3812, 0.5041], ["O", 0.5897, 0.2071, 0.2939], ["O", 0.0413, 0.2667, 0.4042], ["O", 0.8423, 0.8148, 0.4844], ["Ti", 0.3624, 0.7385, 0.6545], ["Al", 0.7592, 0.5982, 0.6837], ["Ti", 0.5065, 0.0691, 0.6728], ["O", 0.6368, 0.5988, 0.4177], ["Ti", 0.7606, 0.3007, 0.3175], ["N", 0.8414, 0.4926, 0.5654], ["Al", 0.7027, 0.6946, 0.3588], ["Al", 0.9542, 0.534, 0.8129], ["O", 0.3602, 0.3805, 0.6952], ["O", 0.0128, 0.1901, 0.8207], ["O", 0.8708, 0.5554, 0.469], ["O", 0.351, 0.0007, 0.8074], ["Al", 0.5977, 0.6265, 0.4801], ["O", 0.3537, 0.5882, 0.5456], ["O", 0.3384, 0.2533, 0.5081], ["O", 0.5989, 0.7783, 0.4933], ["O", 0.4598, 0.6435, 0.6607], ["Ti", 0.3303, 0.4749, 0.644], ["O", 0.0638, 0.6828, 0.6633], ["Ti", 0.1923, 0.4182, 0.3089], ["O", 0.3318, 0.7659, 0.4987], ["O", 0.8565, 0.6895, 0.3766], ["O", 0.6563, 0.3436, 0.4443], ["Al", 0.2048, 0.5748, 0.516], ["H", 0.8597, 0.3728, 0.228], ["H", 0.6497, 0.6854, 0.2226], ["H", 0.4617, 0.3056, 0.2379], ["H", 0.9637, 0.2184, 0.2933], ["H", 0.1733, 0.6462, 0.8509], ["H", 0.1327, 0.8048, 0.9037], ["H", 0.9192, 0.345, 0.8771], ["H", 0.4837, 0.1119, 0.9038]]}, "structure_after_r2scan": {"lattice_angstrom": [[11.424, 0.0, 0.0], [-5.712, 9.894, 0.0], [0.0, 0.0, 25.908]], "sites_fractional": [["W", 0.2447, 0.7204, 0.0674], ["Se", 0.9109, 0.3869, 0.0029], ["Se", 0.9113, 0.3886, 0.1315], ["W", 0.4108, 0.0542, 0.0674], ["Se", 0.0785, 0.7217, 0.0027], ["Se", 0.0773, 0.7207, 0.1314], ["W", 0.2436, 0.2208, 0.0673], ["Se", 0.9109, 0.888, 0.0027], ["Se", 0.9108, 0.8877, 0.1317], ["W", 0.4104, 0.5539, 0.0676], ["Se", 0.0776, 0.2211, 0.0027], ["Se", 0.0776, 0.2211, 0.1321], ["W", 0.5779, 0.8884, 0.0673], ["Se", 0.2446, 0.554, 0.0028], ["Se", 0.2442, 0.5542, 0.1322], ["W", 0.578, 0.3882, 0.0676], ["Se", 0.2441, 0.0544, 0.0032], ["Se", 0.244, 0.0544, 0.1319], ["W", 0.7444, 0.7206, 0.0671], ["Se", 0.411, 0.3876, 0.003], ["Se", 0.4103, 0.3869, 0.1319], ["W", 0.9111, 0.0548, 0.0673], ["Se", 0.5772, 0.7209, 0.003], ["Se", 0.5777, 0.7222, 0.131], ["W", 0.744, 0.2209, 0.0677], ["Se", 0.4113, 0.8874, 0.0033], ["Se", 0.4108, 0.8875, 0.132], ["W", 0.9106, 0.5545, 0.0667], ["Se", 0.5779, 0.2213, 0.0034], ["Se", 0.5773, 0.2212, 0.1322], ["W", 0.0773, 0.888, 0.0673], ["Se", 0.7435, 0.5539, 0.0024], ["Se", 0.7458, 0.5546, 0.1315], ["W", 0.0783, 0.3877, 0.0674], ["Se", 0.7443, 0.0549, 0.0029], ["Se", 0.7447, 0.0546, 0.132], ["O", 0.9153, 0.3455, 0.6532], ["O", 0.9323, 0.0823, 0.4944], ["N", 0.1326, 0.5182, 0.3485], ["O", 0.1004, 0.9546, 0.6679], ["O", 0.1311, 0.3705, 0.5121], ["O", 0.8375, 0.5052, 0.6754], ["N", 0.6847, 0.8685, 0.7546], ["Ti", 0.6436, 0.9896, 0.5913], ["O", 0.0446, 0.269, 0.2761], ["Al", 0.4674, 0.5025, 0.2683], ["O", 0.3372, 0.3773, 0.5882], ["O", 0.48, 0.826, 0.5935], ["O", 0.1291, 0.2449, 0.6589], ["O", 0.0726, 0.5881, 0.5539], ["Al", 0.2501, 0.8631, 0.4772], ["O", 0.4242, 0.2931, 0.4035], ["O", 0.1398, 0.3919, 0.7609], ["Ti", 0.6755, 0.971, 0.3626], ["N", 0.1579, 0.6355, 0.8103], ["Ti", 0.2067, 0.138, 0.6794], ["O", 0.2781, 0.3696, 0.3534], ["Ti", 0.2024, 0.9206, 0.6061], ["Al", 0.3771, 0.973, 0.387], ["O", 0.9607, 0.775, 0.5632], ["Al", 0.7454, 0.9276, 0.4975], ["O", 0.3859, 0.6282, 0.3966], ["Al", 0.9646, 0.2387, 0.5204], ["Al", 0.4364, 0.7463, 0.5321], ["O", 0.9409, 0.1921, 0.5848], ["O", 0.0658, 0.7753, 0.4733], ["O", 0.6138, 0.495, 0.7212], ["Al", 0.5248, 0.328, 0.691], ["O", 0.4089, 0.0493, 0.9119], ["Ti", 0.4422, 0.2293, 0.4648], ["Ti", 0.9423, 0.1932, 0.6507], ["O", 0.6349, 0.2599, 0.7014], ["O", 0.1748, 0.1295, 0.7533], ["O", 0.758, 0.9846, 0.4264], ["O", 0.1185, 0.8102, 0.7597], ["Ti", 0.4161, 0.4888, 0.394], ["O", 0.6473, 0.3907, 0.3484], ["O", 0.2554, 0.8098, 0.4052], ["O", 0.647, 0.5797, 0.5354], ["Al", 0.0136, 0.788, 0.8157], ["O", 0.3185, 0.5066, 0.2604], ["Ti", 0.0185, 0.4126, 0.3991], ["Ti", 0.4588, 0.2457, 0.3314], ["N", 0.0128, 0.9646, 0.4087], ["O", 0.555, 0.2959, 0.5347], ["Ti", 0.8522, 0.8929, 0.7475], ["O", 0.4466, 0.3256, 0.7913], ["Al", 0.6629, 0.4799, 0.5855], ["O", 0.548, 0.9833, 0.7154], ["Ti", 0.4893, 0.7655, 0.7665], ["O", 0.4326, 0.8247, 0.8167], ["Al", 0.0843, 0.0873, 0.8138], ["Ti", 0.3424, 0.1519, 0.7766], ["O", 0.6982, 0.8322, 0.34], ["N", 0.1795, 0.5378, 0.6581], ["O", 0.3263, 0.9047, 0.648], ["O", 0.5346, 0.3558, 0.6241], ["O", 0.2257, 0.1142, 0.848], ["Ti", 0.1492, 0.5412, 0.737], ["Ti", 0.9378, 0.8012, 0.4352], ["O", 0.2496, 0.9178, 0.5436], ["Ti", 0.9699, 0.5251, 0.6216], ["O", 0.76, 0.0454, 0.6526], ["O", 0.9546, 0.4623, 0.7508], ["O", 0.4194, 0.3222, 0.2701], ["O", 0.8205, 0.2021, 0.7402], ["O", 0.7652, 0.8925, 0.5705], ["Al", 0.7222, 0.0273, 0.7201], ["O", 0.4151, 0.4827, 0.4713], ["Al", 0.2999, 0.4027, 0.5229], ["O", 0.8762, 0.7538, 0.7146], ["O", 0.8601, 0.3012, 0.4985], ["O", 0.8968, 0.6245, 0.8262], ["Al", 0.4637, 0.4644, 0.7554], ["O", 0.8409, 0.3791, 0.2654], ["Al", 0.2461, 0.6524, 0.3972], ["Al", 0.8137, 0.3474, 0.7067], ["Ti", 0.7939, 0.7545, 0.5638], ["O", 0.1261, 0.8499, 0.8725], ["O", 0.5157, 0.9546, 0.3728], ["Ti", 0.9512, 0.0796, 0.4242], ["O", 0.5998, 0.5775, 0.2258], ["Al", 0.4027, 0.2599, 0.5748], ["O", 0.45, 0.5945, 0.78], ["O", 0.7245, 0.6349, 0.6242], ["N", 0.9243, 0.3637, 0.8449], ["O", 0.9643, 0.9113, 0.8071], ["Al", 0.967, 0.6451, 0.5233], ["Ti", 0.9645, 0.2808, 0.7917], ["O", 0.3737, 0.0401, 0.4514], ["Ti", 0.7537, 0.4795, 0.404], ["O", 0.5347, 0.5513, 0.3308], ["Al", 0.281, 0.8129, 0.7852], ["O", 0.9228, 0.0478, 0.7154], ["O", 0.7712, 0.1409, 0.3325], ["N", 0.3792, 0.1505, 0.7047], ["O", 0.3464, 0.0741, 0.3454], ["O", 0.1254, 0.5461, 0.4473], ["O", 0.5752, 0.0984, 0.6133], ["Al", 0.2841, 0.0072, 0.8681], ["Al", 0.0474, 0.7986, 0.6988], ["O", 0.2811, 0.1149, 0.6101], ["O", 0.6724, 0.0245, 0.5251], ["O", 0.8536, 0.4011, 0.3806], ["N", 0.3195, 0.73, 0.7268], ["Ti", 0.7491, 0.3658, 0.5093], ["O", 0.5676, 0.192, 0.2964], ["O", 0.0201, 0.2542, 0.4019], ["O", 0.8082, 0.7988, 0.4837], ["Ti", 0.3334, 0.7157, 0.6556], ["Al", 0.7579, 0.601, 0.6861], ["Ti", 0.49, 0.0685, 0.6744], ["O", 0.6184, 0.5891, 0.4182], ["Ti", 0.7389, 0.2856, 0.3185], ["N", 0.8234, 0.4806, 0.5706], ["Al", 0.6862, 0.6807, 0.359], ["Al", 0.969, 0.5266, 0.8174], ["O", 0.3651, 0.3767, 0.6981], ["O", 0.9854, 0.1578, 0.8249], ["O", 0.849, 0.5406, 0.4722], ["O", 0.3395, 0.9923, 0.8047], ["Al", 0.5854, 0.6226, 0.4807], ["O", 0.3267, 0.5735, 0.5465], ["O", 0.3222, 0.2445, 0.5104], ["O", 0.5745, 0.7683, 0.495], ["O", 0.4308, 0.6233, 0.6576], ["Ti", 0.2998, 0.4488, 0.6472], ["O", 0.0674, 0.7126, 0.646], ["Ti", 0.1861, 0.4148, 0.306], ["O", 0.3069, 0.7499, 0.4975], ["O", 0.8374, 0.673, 0.3788], ["O", 0.6388, 0.3292, 0.447], ["Al", 0.1816, 0.5596, 0.513], ["H", 0.8543, 0.3712, 0.229], ["H", 0.648, 0.6739, 0.2219], ["H", 0.4196, 0.2807, 0.2376], ["H", 0.9545, 0.2121, 0.2899], ["H", 0.2105, 0.6067, 0.8337], ["H", 0.106, 0.7866, 0.9006], ["H", 0.9125, 0.3315, 0.882], ["H", 0.4875, 0.0473, 0.9002]]}, "definitions": "The barrier for holes is the channel's valence edge less the insulator's, and that for electrons is the insulator's conduction edge less the channel's. By our own rule, the glass's valence edge passes over one filled level for every 20 anions, which in oxides usually puts it 0.2 to 0.7 eV under the highest, and with nitrogen can put it further. Its conduction edge passes over up to as many empty levels that are spread over fewer than ten atoms.", "run_times": ["r²SCAN and HSE06 on the channel in our DFT code, 2 runs (3 to 12 atoms): 24 to 45 s each on 16 vCPUs (AMD EPYC, Intel Xeon).", "melt, quench and vibrations of the glass with PET-MAD, 6 runs (112 atoms): 2,227 to 2,305 s each on 4 vCPUs (AMD EPYC).", "r²SCAN relaxation of the glass in our DFT code, 6 runs (112 atoms): 220 to 938 s each on 16 vCPUs (AMD EPYC).", "levels of the glass in our DFT code, once with HSE06 and twice with dielectric-dependent PBE0, 6 runs (112 atoms): 280 to 652 s each on 16 vCPUs (AMD EPYC).", "melt and quench of the film with PET-MAD, 16 runs (145 atoms): 2,297 to 2,906 s each on 4 vCPUs (AMD EPYC, Intel Xeon).", "relaxation of the sheet on the film with PET-MAD and D3, 16 runs (181 atoms): 449 to 1,106 s each on 4 vCPUs (AMD EPYC, Intel Xeon).", "r²SCAN+rVV10 relaxation of the stack in our DFT code, 16 runs (181 atoms): 94 to 203 s each on 16 vCPUs (AMD EPYC, Intel Xeon)."]}